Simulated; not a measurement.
{"formula": "Y3Ni3Al", "space_group": "Cmcm", "property": "optical response and colour of a metal", "method": {"name": "r²SCAN", "program": "dft", "known_error": "In our tests on 21 metals, its reflectance near 633 nm missed the measured one by 4 percentage points in the median, but by 19 to 28 in copper, TiN and AuAl₂, and in an earlier test by 38 in VN."}, "notes": ["The spectrum is that of independent particles, without local fields or spin–orbit coupling. The free electrons' damping isn't calculated, but taken as 0.1 eV. The transitions between bands are smeared by 0.1 eV, and their lifetimes, which would smooth peaks and dips, are left out.", "A reflectance is a flat surface's at normal incidence, and the colour is that of its mirror reflection in daylight. They and ε are means over polarisations. The film is free-standing and has that mean ε, and the sunlight is AM1.5G. The sphere is far smaller than the wavelength, and a value for a range is a mean over photon energy.", "The lowest plasmon is taken as the first energy at which ε₁ rises through zero with an ε₂ under 2, or under 5 if that zero is sharp. The strongest peak of energy loss can lie far higher. Over 8 eV ε₁ often grazes zero, so the plasmon can be many eV wide, and another zero could have counted. Its energy hasn't been tested against measurement."], "structure": {"cell": {"a": 4.077, "b": 9.974, "c": 13.175}, "sites": [["Y", "4c", 0, 0.0038, 0.25], ["Y", "8f", 0, 0.2872, 0.1043], ["Ni", "4c", 0, 0.7023, 0.25], ["Ni", "8f", 0, 0.4243, 0.5885], ["Al", "4a", 0, 0, 0]], "relaxed_in": "r²SCAN", "starting_structure": "a calculated one, made by putting other elements into a structure from the Materials Project or the Crystallography Open Database and relaxing it with the learned potential PET-OMat"}, "values": {"unscreened_plasma_energy_of_free_electrons_eV": 3.05, "least_unscreened_plasma_energy_over_polarisations_eV": 2.53, "polarisation_of_plasmon_and_onset": "along a", "lowest_plasmon_eV": 13.58, "interband_onset_eV": null, "reflectance_percent": {"450 nm": 53, "550 nm": 55, "633 nm": 55, "650 nm": 56}, "permittivity_at_633_nm": {"ε1": -3.2, "ε2": 17}, "interband_ε2": {"0.5 eV": 94, "0.75 eV": 59, "1 eV": 38, "1.25 eV": 26, "1.5 eV": 21, "2 eV": 16, "3 eV": 11, "5 eV": 4.9}, "plasmonic_quality_−ε1/ε2_at_633_nm": 0.19, "colour_CIELAB": {"L*": 79, "a*": -1, "b*": 2, "C*": 2}, "sunlight_absorbed_by_an_opaque_piece_percent": 38, "daylight_through_a_10_nm_film_percent": 27, "width_of_hyperbolic_range_eV": 0.0, "absorption_of_a_small_sphere_in_water_um2_per_um3": {"400 to 700 nm": 19, "700 to 1350 nm": 5.6}, "mean_interband_ε2_from_800_to_2500_nm": 43}, "ground_state": {"method": "r²SCAN", "program": "dft", "energy_above_hull_meV_per_atom": 8, "magnetic_order": "none"}, "notes_on_the_results": {"notes": ["The free electrons' plasma energy is 3.05 eV (3.9 along a, 2.5 along b and 2.5 along c). The plasmon is given for light polarised along a, where the crystal conducts best. That polarisation's ε₁ first rises through zero at 5.51 eV, but with an ε₂ of 4.7 that is too damped to count as a plasmon. With such a loss a zero counts only if its width is under a fifth of its energy, and this one's width is 3.22 eV. The lowest zero that is sharp, or has little loss, is the plasmon at 13.58 eV.", "For light polarised along a, the ε₂ of the transitions between bands is already over 1 at 0.3 eV, the lowest energy that is looked at, so no onset is given. A clear window, in which it stays under 1 just above the plasmon, is looked for only where the plasmon lies under 5 eV.", "At 633 nm, depending on the polarisation, it reflects 55% along a, 54% along b and 56% along c, a contrast of 3 points by the unrounded values.", "The absorption of a small sphere of it in water has no strong, clear peak between 0.5 and 5 eV, but rises to 92 μm² per μm³ by 5 eV. The sphere's plasmon needs ε₁ near −3.5 and a small ε₂.", "From 5.51 eV to 5.76 eV, ε₁ is negative for one polarisation and positive for another, and that is the widest of several such stretches. But to count as hyperbolic it has to be larger in size than ε₂ in both, and no such range is 0.05 eV wide. Within that stretch it comes nearest at 5.64 eV, where ε is 0.36 + 5.1i along a, −1.4 + 4.8i along b and −0.91 + 4.4i along c."]}, "run_times": {"this_property": ["r²SCAN single point with independent-particle optics (14 atoms, 288 k-points, 144-point k-mesh for the optics, 230 bands, k·p interpolation between the k-points): 63 s on 16 vCPUs (AMD EPYC)."]}}